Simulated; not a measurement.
{"formula": "Mg2InAl", "space_group": "P4/mmm", "property": "optical response and colour of a metal", "method": {"name": "r²SCAN", "program": "dft", "known_error": "In our tests on 21 metals, its reflectance near 633 nm missed the measured one by 4 percentage points in the median, but by 19 to 28 in copper, TiN and AuAl₂, and in an earlier test by 38 in VN."}, "notes": ["The spectrum is that of independent particles, without local fields or spin–orbit coupling. The free electrons' damping isn't calculated, but taken as 0.1 eV. The transitions between bands are smeared by 0.1 eV, and their lifetimes, which would smooth peaks and dips, are left out.", "A reflectance is a flat surface's at normal incidence, and the colour is that of its mirror reflection in daylight. They and ε are means over polarisations. The film is free-standing and has that mean ε, and the sunlight is AM1.5G. The sphere is far smaller than the wavelength, and a value for a range is a mean over photon energy.", "The lowest plasmon is taken as the first energy at which ε₁ rises through zero with an ε₂ under 2, or under 5 if that zero is sharp. The strongest peak of energy loss can lie far higher. Over 8 eV ε₁ often grazes zero, so the plasmon can be many eV wide, and another zero could have counted. Its energy hasn't been tested against measurement."], "structure": {"cell": {"a": 3.108, "c": 8.612}, "sites": [["Mg", "2g", 0, 0, 0.2653], ["In", "1c", 0.5, 0.5, 0], ["Al", "1d", 0.5, 0.5, 0.5]], "relaxed_in": "r²SCAN", "starting_structure": "a calculated one from the Alexandria database"}, "values": {"unscreened_plasma_energy_of_free_electrons_eV": 9.09, "least_unscreened_plasma_energy_over_polarisations_eV": 8.19, "polarisation_of_plasmon_and_onset": "across c", "lowest_plasmon_eV": 12.27, "interband_onset_eV": null, "reflectance_percent": {"450 nm": 86, "550 nm": 86, "633 nm": 83, "650 nm": 82}, "permittivity_at_633_nm": {"ε1": -37, "ε2": 36}, "interband_ε2": {"0.5 eV": 27, "0.75 eV": 16, "1 eV": 11, "1.25 eV": 22, "1.5 eV": 45, "2 eV": 32, "3 eV": 6.2, "5 eV": 1.3}, "plasmonic_quality_−ε1/ε2_at_633_nm": 1.0, "colour_CIELAB": {"L*": 94, "a*": -1, "b*": -1, "C*": 1}, "sunlight_absorbed_by_an_opaque_piece_percent": 17, "daylight_through_a_10_nm_film_percent": 11, "width_of_hyperbolic_range_eV": 0.0, "absorption_of_a_small_sphere_in_water_um2_per_um3": {"400 to 700 nm": 4.7, "700 to 1350 nm": 2.8}, "mean_interband_ε2_from_800_to_2500_nm": 22}, "ground_state": {"method": "r²SCAN", "program": "dft", "energy_above_hull_meV_per_atom": 45, "magnetic_order": "none"}, "notes_on_the_results": {"notes": ["The free electrons' plasma energy is 9.09 eV (9.5 across c and 8.2 along c). The plasmon is given for light polarised across c, where the crystal conducts best. With the transitions between bands, the lowest plasmon lies at 12.27 eV, where that polarisation's ε₁ rises through zero and ε₂, with the free electrons' part, is 0.06.", "Up to 8 eV, the mean ε₂ of the transitions between bands has a local peak of 45 at 1.7 eV. For light polarised across c, the ε₂ of the transitions between bands is already over 1 at 0.3 eV, the lowest energy that is looked at, so no onset is given. A clear window, in which it stays under 1 just above the plasmon, is looked for only where the plasmon lies under 5 eV.", "At 633 nm, by axis, ε is −44 + 25i across c and −25 + 58i along c. Depending on the polarisation, it reflects 87% across c and 76% along c, a contrast of 11 points.", "Between 0.5 and 5 eV, a small sphere of it in water absorbs with its most prominent peak at 1.45 eV, where its cross-section for each volume is 6.5 μm² per μm³ and ε is −4.5 + 11i for the polarisation that absorbs most. By 5 eV that cross-section has risen further, to 83. The sphere's plasmon needs ε₁ near −3.5 and a small ε₂.", "From 1.49 eV to 1.82 eV, ε₁ is negative for one polarisation and positive for another. But to count as hyperbolic it has to be larger in size than ε₂ in both, and no such range is 0.05 eV wide. Within that stretch it comes nearest at 1.64 eV, where ε is −43 + 55i across c and 22 + 28i along c."]}, "run_times": {"this_property": ["r²SCAN single point with independent-particle optics (4 atoms, 726 k-points, 363-point k-mesh for the optics, 44 bands, k·p interpolation between the k-points): 30 s on 4 vCPUs (AMD EPYC)."]}}